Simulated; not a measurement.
{"formula": "AgFeSe2", "space_group": "I-42d", "property": "magnetic order and moments", "units": {"net spin moment": "μB per formula unit", "spin moment of Fe": "μB"}, "notes": ["An atom's calculated moment is the spin within a sphere whose radius is about 0.4 of its shortest bond. That isn't what is measured: in an ionic crystal it leaves out part of the ion's spin, a tenth in one test. So no difference from a measured moment is worked out.", "A ground state's magnetic order is among collinear orders.", "A ground state's net spin moment is of the spins alone.", "A ground state's spin moment of Fe is of the spin within an atomic sphere.", "A hybrid's magnetic order is among a few collinear orders from r²SCAN's search.", "The starting structure is a calculated one from the Alexandria database, with 8 atoms in the primitive cell.", "The ground states with a U are in PBE+U (U = 3.5 eV on Fe).", "Each ground state has the lowest of a few collinear magnetic orders, which needn't be the real crystal's.", "A method without structure_from relaxed the crystal itself. Its time sums all of its runs on this crystal, with any search of magnetic orders. A method with structure_from starts from that ground state, whose runs its time leaves out, and so does one with relaxed_again_from, which then relaxes the crystal by its own method. Runs on elements and free atoms, which many crystals share, are mostly left out too. Machines differ, so like runs' times can differ severalfold. K-points are counted before symmetry."], "notes_on_several_methods": [{"methods": ["LDA", "AM05", "PBEsol", "optB86b-vdW", "optB88-vdW", "PBE+D3", "rev-vdW-DF2", "revPBE+D3", "rVV10", "vdW-DF-cx", "vdW-DF3-opt2"], "note": "The ground state's runs didn't search the filling of the open d or f shell, so a state of lower energy, perhaps with a gap, may have been missed."}], "calculated": {"the local density approximation": [{"method": "LDA", "program": "our DFT code", "qualified_as": {"net spin moment": "in its own antiferromagnetic order"}, "values": {"magnetic order": "antiferromagnetic", "net spin moment": 0.0, "spin moment of Fe": 2.6}, "vCPU_hours": 2.9, "longest_run": "Our DFT code, LDA relaxation (8 atoms, 576 k-points, spin-polarised, 5 steps): 79 s on 16 vCPUs (Intel Xeon)"}], "GGAs": [{"method": "AM05", "program": "VASP 6.6.1", "qualified_as": {"net spin moment": "in its own antiferromagnetic order"}, "values": {"magnetic order": "antiferromagnetic", "net spin moment": 0.0, "spin moment of Fe": 2.94}}, {"method": "BLYP", "program": "our DFT code", "qualified_as": {"magnetic order": "undecided", "net spin moment": "in its own antiferromagnetic order"}, "values": {"magnetic order": "antiferromagnetic", "net spin moment": 0.0, "spin moment of Fe": 3.15}, "vCPU_hours": 1.1, "longest_run": "Our DFT code, BLYP relaxation (8 atoms, 200 k-points, spin-polarised, 6 steps): 51 s on 4 vCPUs (AMD EPYC)"}, {"method": "PBE", "program": "VASP 6.6.1", "qualified_as": {"net spin moment": "in its own antiferromagnetic order"}, "values": {"magnetic order": "antiferromagnetic", "net spin moment": 0.0, "spin moment of Fe": 3.09}}, {"method": "PBE", "program": "our DFT code", "qualified_as": {"net spin moment": "in its own antiferromagnetic order"}, "values": {"magnetic order": "antiferromagnetic", "net spin moment": 0.0, "spin moment of Fe": 3.09}, "vCPU_hours": 0.8, "longest_run": "Our DFT code, PBE single point (16 atoms, 100 k-points, spin-polarised, light settings): 48 s on 4 vCPUs (AMD EPYC)"}, {"method": "PBEsol", "program": "our DFT code", "qualified_as": {"net spin moment": "in its own antiferromagnetic order"}, "values": {"magnetic order": "antiferromagnetic", "net spin moment": 0.0, "spin moment of Fe": 2.92}, "vCPU_hours": 2.1, "longest_run": "Our DFT code, PBEsol single point with band energies (8 atoms, 600 k-points, bands at 641 k-points, spin-polarised): 98 s on 16 vCPUs (AMD EPYC)"}, {"method": "PBEsol", "program": "VASP 6.6.1", "qualified_as": {"net spin moment": "in its own antiferromagnetic order"}, "values": {"magnetic order": "antiferromagnetic", "net spin moment": 0.0, "spin moment of Fe": 2.93}}, {"method": "revPBE", "program": "our DFT code", "qualified_as": {"net spin moment": "in its own antiferromagnetic order"}, "values": {"magnetic order": "antiferromagnetic", "net spin moment": 0.0, "spin moment of Fe": 3.19}, "vCPU_hours": 1.1, "longest_run": "Our DFT code, revPBE relaxation (8 atoms, 200 k-points, spin-polarised, 7 steps): 52 s on 4 vCPUs (AMD EPYC)"}, {"method": "RPBE", "program": "our DFT code", "qualified_as": {"net spin moment": "in its own antiferromagnetic order"}, "values": {"magnetic order": "antiferromagnetic", "net spin moment": 0.0, "spin moment of Fe": 3.22}, "vCPU_hours": 0.96, "longest_run": "Our DFT code, RPBE relaxation (8 atoms, 200 k-points, spin-polarised, 7 steps): 54 s on 4 vCPUs (AMD EPYC)"}], "GGAs with dispersion forces": [{"method": "BEEF-vdW", "program": "VASP 6.6.1", "qualified_as": {"net spin moment": "in its own antiferromagnetic order"}, "values": {"magnetic order": "antiferromagnetic", "net spin moment": 0.0, "spin moment of Fe": 3.23}}, {"method": "optB86b-vdW", "program": "VASP 6.6.1", "qualified_as": {"net spin moment": "in its own antiferromagnetic order"}, "values": {"magnetic order": "antiferromagnetic", "net spin moment": 0.0, "spin moment of Fe": 3.03}}, {"method": "optB88-vdW", "program": "VASP 6.6.1", "qualified_as": {"net spin moment": "in its own antiferromagnetic order"}, "values": {"magnetic order": "antiferromagnetic", "net spin moment": 0.0, "spin moment of Fe": 3.05}}, {"method": "PBE+D3", "program": "our DFT code", "qualified_as": {"net spin moment": "in its own antiferromagnetic order"}, "values": {"magnetic order": "antiferromagnetic", "net spin moment": 0.0, "spin moment of Fe": 2.99}, "vCPU_hours": 1.1, "longest_run": "Our DFT code, PBE+D3 single point with band energies (8 atoms, 200 k-points, bands at 642 k-points, spin-polarised): 1.8 min on 16 vCPUs (Intel Xeon)"}, {"method": "rev-vdW-DF2", "program": "VASP 6.6.1", "qualified_as": {"net spin moment": "in its own antiferromagnetic order"}, "values": {"magnetic order": "antiferromagnetic", "net spin moment": 0.0, "spin moment of Fe": 3.02}}, {"method": "revPBE+D3", "program": "our DFT code", "qualified_as": {"net spin moment": "in its own antiferromagnetic order"}, "values": {"magnetic order": "antiferromagnetic", "net spin moment": 0.0, "spin moment of Fe": 2.99}, "vCPU_hours": 1.8, "longest_run": "Our DFT code, revPBE+D3 relaxation (16 atoms, 128 k-points, spin-polarised, 12 steps): 61 s on 16 vCPUs (AMD EPYC)"}, {"method": "rVV10", "program": "VASP 6.6.1", "qualified_as": {"net spin moment": "in its own antiferromagnetic order"}, "values": {"magnetic order": "antiferromagnetic", "net spin moment": 0.0, "spin moment of Fe": 3.04}}, {"method": "vdW-DF-cx", "program": "VASP 6.6.1", "qualified_as": {"magnetic order": "undecided", "net spin moment": "in its own antiferromagnetic order"}, "values": {"magnetic order": "antiferromagnetic", "net spin moment": 0.0, "spin moment of Fe": 3.0}}, {"method": "vdW-DF2", "program": "VASP 6.6.1", "qualified_as": {"net spin moment": "in its own antiferromagnetic order"}, "values": {"magnetic order": "antiferromagnetic", "net spin moment": 0.0, "spin moment of Fe": 3.14}}, {"method": "vdW-DF3-opt2", "program": "VASP 6.6.1", "qualified_as": {"magnetic order": "undecided", "net spin moment": "in its own antiferromagnetic order"}, "values": {"magnetic order": "antiferromagnetic", "net spin moment": 0.0, "spin moment of Fe": 2.99}}], "meta-GGAs": [{"method": "LAK", "program": "VASP 6.6.1", "qualified_as": {"net spin moment": "in its own antiferromagnetic order"}, "values": {"magnetic order": "antiferromagnetic", "net spin moment": 0.0, "spin moment of Fe": 3.63}}, {"method": "MS2", "program": "VASP 6.6.1", "qualified_as": {"net spin moment": "in its own antiferromagnetic order"}, "values": {"magnetic order": "antiferromagnetic", "net spin moment": 0.0, "spin moment of Fe": 3.33}}, {"method": "OFR2", "program": "VASP 6.6.1", "qualified_as": {"net spin moment": "in its own antiferromagnetic order"}, "values": {"magnetic order": "antiferromagnetic", "net spin moment": 0.0, "spin moment of Fe": 3.17}}, {"method": "revTPSS", "program": "VASP 6.6.1", "qualified_as": {"net spin moment": "in its own antiferromagnetic order"}, "values": {"magnetic order": "antiferromagnetic", "net spin moment": 0.0, "spin moment of Fe": 3.19}}, {"method": "r²SCAN", "program": "our DFT code", "qualified_as": {"net spin moment": "in its own antiferromagnetic order"}, "values": {"magnetic order": "antiferromagnetic", "net spin moment": 0.0, "spin moment of Fe": 3.45}, "vCPU_hours": 0.78, "longest_run": "Our DFT code, r²SCAN single point (16 atoms, 108 k-points, spin-polarised, light settings): 37 s on 16 vCPUs (AMD EPYC)"}, {"method": "r²SCAN", "program": "VASP 6.6.1", "qualified_as": {"net spin moment": "in its own antiferromagnetic order"}, "values": {"magnetic order": "antiferromagnetic", "net spin moment": 0.0, "spin moment of Fe": 3.45}}, {"method": "r²SCAN", "program": "ABINIT 10.8.3", "qualified_as": {"net spin moment": "in its own antiferromagnetic order"}, "values": {"magnetic order": "antiferromagnetic", "net spin moment": 0.0, "spin moment of Fe": 3.46}}, {"method": "r²SCAN+D3", "program": "our DFT code", "qualified_as": {"net spin moment": "in its own antiferromagnetic order"}, "values": {"magnetic order": "antiferromagnetic", "net spin moment": 0.0, "spin moment of Fe": 3.42}, "vCPU_hours": 1.5, "longest_run": "Our DFT code, r²SCAN+D3 relaxation (8 atoms, 200 k-points, spin-polarised, 4 steps): 74 s on 16 vCPUs (AMD EPYC)"}, {"method": "r²SCAN+D4", "program": "our DFT code", "qualified_as": {"net spin moment": "in its own antiferromagnetic order"}, "values": {"magnetic order": "antiferromagnetic", "net spin moment": 0.0, "spin moment of Fe": 3.43}, "vCPU_hours": 1.1, "longest_run": "Our DFT code, r²SCAN+D4 relaxation (8 atoms, 200 k-points, spin-polarised, 4 steps): 82 s on 16 vCPUs (Intel Xeon)"}, {"method": "r²SCAN+rVV10", "program": "our DFT code", "qualified_as": {"net spin moment": "in its own antiferromagnetic order"}, "values": {"magnetic order": "antiferromagnetic", "net spin moment": 0.0, "spin moment of Fe": 3.43}, "vCPU_hours": 1.2, "longest_run": "Our DFT code, r²SCAN+rVV10 relaxation (8 atoms, 200 k-points, spin-polarised, 4 steps): 71 s on 16 vCPUs (AMD EPYC)"}, {"method": "r²SCAN-L", "program": "VASP 6.6.1", "qualified_as": {"magnetic order": "its energy against the other sort of order wasn't established", "net spin moment": "in its own antiferromagnetic order"}, "values": {"magnetic order": "antiferromagnetic", "net spin moment": 0.0, "spin moment of Fe": 3.27}}], "functionals with a Hubbard U": [{"method": "PBE+U", "program": "our DFT code", "values": {"magnetic order": "ferromagnetic", "net spin moment": 3.12, "spin moment of Fe": 3.35}, "vCPU_hours": 2.9, "longest_run": "Our DFT code, PBE+U relaxation (16 atoms, 108 k-points, spin-polarised, 8 steps): 3.3 min on 16 vCPUs (AMD EPYC)"}], "hybrid functionals": [{"method": "B3LYP", "program": "our DFT code", "qualified_as": {"magnetic order": "its energy against the other sort of order wasn't established", "net spin moment": "in its own antiferromagnetic order"}, "values": {"magnetic order": "antiferromagnetic", "net spin moment": 0.0, "spin moment of Fe": 3.64}, "vCPU_hours": 5.9, "longest_run": "Our DFT code, B3LYP relaxation (8 atoms, 75 k-points, spin-polarised, 6 steps): 3.9 min on 16 vCPUs (Intel Xeon)"}, {"method": "HSE06", "program": "our DFT code", "qualified_as": {"net spin moment": "in its own antiferromagnetic order"}, "values": {"magnetic order": "antiferromagnetic", "net spin moment": 0.0, "spin moment of Fe": 3.73}, "vCPU_hours": 4.0, "longest_run": "Our DFT code, HSE06 single point (8 atoms, 75 k-points, spin-polarised): 3.1 min on 16 vCPUs (AMD EPYC)"}, {"method": "HSE06+D3", "program": "our DFT code", "qualified_as": {"magnetic order": "its energy against the other sort of order wasn't established", "net spin moment": "in its own antiferromagnetic order"}, "values": {"magnetic order": "antiferromagnetic", "net spin moment": 0.0, "spin moment of Fe": 3.68}, "vCPU_hours": 8.7, "longest_run": "Our DFT code, HSE06+D3 single point (8 atoms, 75 k-points, spin-polarised): 5.7 min on 16 vCPUs (Intel Xeon)"}, {"method": "HSEsol", "program": "our DFT code", "qualified_as": {"magnetic order": "its energy against the other sort of order wasn't established", "net spin moment": "in its own antiferromagnetic order"}, "values": {"magnetic order": "antiferromagnetic", "net spin moment": 0.0, "spin moment of Fe": 3.68}, "vCPU_hours": 10, "longest_run": "Our DFT code, HSEsol relaxation (8 atoms, 75 k-points, spin-polarised, 4 steps): 8.1 min on 16 vCPUs (Intel Xeon)"}, {"method": "PBE0", "program": "our DFT code", "qualified_as": {"net spin moment": "in its own antiferromagnetic order"}, "values": {"magnetic order": "antiferromagnetic", "net spin moment": 0.0, "spin moment of Fe": 3.74}, "vCPU_hours": 7.8, "longest_run": "Our DFT code, PBE0 single point (8 atoms, 75 k-points, spin-polarised): 10 min on 16 vCPUs (Intel Xeon)"}, {"method": "r²SCAN0", "program": "our DFT code", "qualified_as": {"net spin moment": "in its own antiferromagnetic order"}, "values": {"magnetic order": "antiferromagnetic", "net spin moment": 0.0, "spin moment of Fe": 3.86}, "vCPU_hours": 5.8, "longest_run": "Our DFT code, r²SCAN0 single point (8 atoms, 75 k-points, spin-polarised): 5.5 min on 16 vCPUs (Intel Xeon)"}, {"method": "r²SCANh", "program": "our DFT code", "qualified_as": {"magnetic order": "its energy against the other sort of order wasn't established", "net spin moment": "in its own antiferromagnetic order"}, "values": {"magnetic order": "antiferromagnetic", "net spin moment": 0.0, "spin moment of Fe": 3.64}, "vCPU_hours": 7.8, "longest_run": "Our DFT code, r²SCANh relaxation (8 atoms, 75 k-points, spin-polarised, 4 steps): 8.7 min on 16 vCPUs (Intel Xeon)"}]}, "without_a_value": [{"methods": ["SCAN in VASP"], "why": "Our set-up doesn't run it."}, {"methods": ["linear response for U and V", "linear response for U and V in r²SCAN"], "why": "It gave no result. The linear response did not settle on one U and V."}]}